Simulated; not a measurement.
{"formula": "MnN", "space_group": "Pmmn", "property": "relaxed structure and formation energy", "method": {"name": "r²SCAN", "program": "dft", "known_error": "On magnetic metals in our tests, it missed measured formation enthalpies by 0.08 eV per atom and volumes by 2% on average. Its competing phases and elements may have used any of our builds. Put on one zero, their energies agreed within 0.13 meV per atom in nine of ten, but about one magnetic run in fifty ended in another state."}, "notes": ["A learned potential took the relaxation's first steps, and DFT finished it. No distortion of lower symmetry was looked for, except any that an order of spins or orbitals brings, so the crystal may be unstable against one.", "The hull is built from a list of measured and predicted phases of these elements, in the same method. Most of those were relaxed by a learned potential and then loosely by DFT, which in a few left the potential's cell as it was.", "In our tests the cohesive energies of 22 transition metals missed by 0.4 eV per atom on average, and a compound carries its elements' errors in proportion.", "The states at the Fermi level are averaged over about 0.1 eV.", "A label such as Mn1 counts that element's sites, in the structure's order.", "The formation energy is relative to antiferromagnetic δ-Mn (lower in r²SCAN than its usual form) and N₂ molecules.", "r²SCAN can give a metal moments that are too large, or that the real one lacks, and can choose the wrong order.", "r²SCAN's large moments on Mn made several metals' volumes over 5% too large in our tests."], "values": {"formation_energy_eV_per_atom": -0.413, "energy_above_hull_meV_per_atom": 174, "cohesive_energy_eV_per_atom": 4.42, "band_gap_eV": 0.0, "states_at_fermi_level_per_eV_per_atom": 0.35, "unenhanced_sommerfeld_coefficient_mJ_per_K2_per_mol_of_atoms": 0.83, "density_g_per_cm3": 4.91, "volume_Å3_per_atom": 11.67, "magnetic_order": "antiferromagnetic", "kind_of_order_is_decided_in_this_method": true, "net_moment_μB_per_formula_unit": 0.0, "dimensions_of_bonding": 3, "is_polar": false, "nearest_neighbours_Å": {"Mn–N": 1.85}, "neighbours": {"Mn1": "4 N (2 at 1.99 and 2 at 2.02 Å) and 4 Mn at 3.00 Å [MnN₄ tetrahedron, angles 105 to 119°]", "Mn2": "4 N (1 at 1.85 and 3 at 1.90 Å) and 5 Mn (2 at 2.63, 1 at 2.93 and 2 at 3.00 Å)", "N1": "4 Mn (2 at 1.85 and 2 at 2.02 Å)", "N2": "4 Mn (3 at 1.90 and 1 at 1.99 Å)"}, "lowest_mixture_of_other_formulas": [{"formula": "Mn3N2", "space_group": "I4/mmm", "share_of_atoms": 0.833, "formation_energy_eV_per_atom": -0.585, "structure_is_from": "the Materials Project"}, {"formula": "N2", "space_group": "Pa-3", "share_of_atoms": 0.167, "formation_energy_eV_per_atom": -0.016, "structure_is_from": "the Materials Project"}], "energy_above_that_mixture_meV_per_atom": 77}, "structure": {"origin_choice": 2, "cell": {"a": 3.477, "b": 9.763, "c": 4.124}, "sites": [["Mn", "2a", 0.25, 0.25, 0.0559], ["Mn", "4e", 0.25, 0.6, 0.4684], ["N", "2b", 0.25, 0.75, 0.1924], ["N", "4e", 0.25, 0.0878, 0.3491]], "relaxed_in": "r²SCAN", "before_relaxation": {"source": "a calculated one from the Alexandria database", "space_group": "Pmmn", "origin_choice": 2, "cell": {"a": 3.016, "b": 9.304, "c": 4.44}, "sites": [["Mn", "2a", 0.25, 0.25, 0.0707], ["Mn", "4e", 0.25, 0.6026, 0.4592], ["N", "2b", 0.25, 0.75, 0.1827], ["N", "4e", 0.25, 0.0855, 0.2994]]}}, "notes_on_the_results": {"notes": ["Through its 4 N, Mn1 shares corners with 12 Mn (Mn–N–Mn 101 to 158°). Through its 4 N, Mn2 shares edges with 2 Mn, and corners with 8 Mn (Mn–N–Mn 101 to 158°).", "The crystal lies 174 meV per atom above another structure of this formula, one from the Materials Project in space group Fm-3m. That structure has a formation energy of −0.587 eV per atom and 9.2 Å³ per atom, and is listed with 2 atoms in its primitive cell. On its own mesh of k-points, that structure's gap is zero in r²SCAN (a full calculation may find another magnetic order, and a gap that differs by about 1 eV). The Materials Project or the COD lists a sample in that space group."]}, "run_times": {"relaxation_and_ground_state": ["The learned potential PET-OMat, first guess at the structure, which DFT may not use (12 atoms): 8 s on 4 vCPUs (Intel Xeon).", "r²SCAN single point, 14 runs (12 atoms, spin-polarised): from 11 s (72 k-points) to 46 s (324 k-points, light settings) on 4 vCPUs (AMD EPYC), summing to 6.4 min.", "r²SCAN single point, 41 runs (spin-polarised): from 6 s (12 atoms, 324 k-points, light settings) to 36 s (12 atoms, 704 k-points) on 16 vCPUs (AMD EPYC), summing to 9.2 min.", "r²SCAN relaxation, 14 runs (spin-polarised): from 11 s (12 atoms, 270 k-points, 4 steps) to 42 s (12 atoms, 270 k-points, 12 steps) on 16 vCPUs (AMD EPYC), summing to 6.2 min.", "r²SCAN single point with band energies (12 atoms, 704 k-points, bands at 282 k-points, spin-polarised): 43 s on 16 vCPUs (AMD EPYC).", "Together these used 4.7 vCPU-hours."]}}